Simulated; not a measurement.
{"formula": "CdZn3Te4", "space_group": "P-43m", "property": "point defect", "of": {"defect": "Te on Cd's site"}, "method": {"name": "DD-RSH-CAM supercell at one k-point, with the atoms held where r²SCAN+rVV10 left them after a search in PBEsol, and corrected for its size", "program": "VASP 6.6.1, with our DFT code for the band gap and the permittivities, and pydefect 0.10.1 for the correction", "known_error": "This sort of defect wasn't checked systematically, but donors' levels deeper than 0.1 eV were 0.4 eV from measured ones on average, and anion vacancies' 0.2 eV."}, "notes": ["Charges from +4 to −2 were calculated, in a supercell of 48 atoms whose images lie 10.7 Å apart. There, at one mean-value k-point, away from Γ, VASP relaxed 24 defect structures with PBEsol, and then, with r²SCAN+rVV10, the best at each charge that the defect held. A relaxation stops, often at its first step in the second functional, once it is predicted to gain under 4 meV more in the first or 8 meV in the second, and that gain is counted. One that runs out of steps may have up to 50 meV left. The size correction (after Kumagai and Oba) uses a static permittivity of 10.5.", "VASP then ran DD-RSH-CAM on six of the defect's structures and on the perfect cell, with the atoms held. Those are the states that were stable in r²SCAN or might become so, and the hybrid hasn't tested any other charge. The valence-band top is the perfect cell's highest level, moved by r²SCAN's step from its k-point to the true top, and the gap of 2.5 eV is DD-RSH-CAM's by our DFT code. These values leave out spin–orbit coupling, which narrows the ground state's gap by 0.27 eV. DD-RSH-CAM's share of exact exchange falls from 100% at short range to 13% at long range, which is the inverse of the crystal's electronic permittivity, and is half way between at 0.4 Å.", "The remaining notes are on the crystal's structure and ground state.", "The gap in r²SCAN+rVV10 is typically 20 to 30% too narrow, by our tests.", "With spin–orbit coupling a gap in r²SCAN+rVV10 is usually too narrow, so it needn't be nearer the real one than the gap without."], "caution": "Some of these results are doubtful; see the notes after them.", "values": {"host_band_gap_eV": 2.5, "stable_charges": [2, 1, 0, -2], "further_charges_may_be_stable": true, "transition_levels": [{"charges": "+2/+1", "above_valence_band_eV": 0.4, "below_conduction_band_eV": 2.09}, {"charges": "+1/0", "above_valence_band_eV": 0.66, "below_conduction_band_eV": 1.83}, {"charges": "0/-2", "above_valence_band_eV": 1.7, "below_conduction_band_eV": 0.79}]}, "structure": {"cell": {"a": 6.192}, "sites": [["Cd", "1a", 0, 0, 0], ["Zn", "3c", 0, 0.5, 0.5], ["Te", "4e", 0.2598, 0.2598, 0.2598]], "relaxed_in": "r²SCAN+rVV10", "starting_structure": "an ordered model of a disordered alloy, made by putting other elements into a structure from the Materials Project or the Crystallography Open Database and relaxing it with the learned potential PET-OMat"}, "ground_state": {"method": "r²SCAN+rVV10", "program": "our DFT code", "energy_above_hull_meV_per_atom": 11, "magnetic_order": "none"}, "notes_on_the_results": {"notes": ["As the Fermi level rises through the gap, the defect's charge goes from +2 to +1, then 0, then −2. (+2/+1) lies 0.40 eV above the valence-band top and 2.09 eV below the conduction-band bottom. (+1/0) lies 0.66 eV above the valence-band top and 1.83 eV below the conduction-band bottom. (0/−2) lies 1.70 eV above the valence-band top and 0.79 eV below the conduction-band bottom. It takes more than one electron at once, but there the charge −1 lies 0.04 eV higher, so near that a negative U isn't shown.", "Counting from the valence-band top, the study from r²SCAN+rVV10's energies, in HSE06's gap of 2.0 eV, has (+2/+1) at 0.27 eV; (+1/0) at 0.56 eV; (0/−2) at 1.43 eV. That puts (+2/+1) 1.77 eV, (+1/0) 1.48 eV and (0/−2) 0.61 eV below HSE06's conduction-band bottom.", "At a charge of +2, it has 4 Te at 2.93 to 2.96 Å, where Cd had 4 Te at 2.79 Å. At a charge of +1, with one unpaired electron and 87% of the atoms' spin on two Te, it has 4 Te at 2.91 to 3.33 Å, where Cd had 4 Te at 2.79 Å, and lies 0.6 Å off the site. At a charge of 0, it has 3 Te at 2.89 to 2.93 Å, where Cd had 4 Te at 2.79 Å, and lies 1.0 Å off the site. At a charge of −2, it has 1 Zn at 2.58 Å and 1 Te at 2.69 Å, where Cd had 4 Te at 2.79 Å, and lies 1.8 Å off the site, and one Te atom has moved 1.2 Å away from the defect's site.", "Places off the site weren't searched at a charge of +4, and so small an ion may lie lower at one. Only the nearest neighbours are listed, so longer bonds may be left out."]}, "run_times": {"this_property": ["Our DFT code, r²SCAN DFPT permittivity and Born charges with their ground state (8 atoms, 54 k-points, 6×6×6 k-mesh for the density and further k-points of its own for the field's response): 38 s on 4 vCPUs (AMD EPYC).", "Our DFT code, RPA@r²SCAN dielectric matrix at one q-point with its ground state (8 atoms, 4 k-points, 990 empty bands, 150 eV screening cutoff): 32 s on 16 vCPUs (Intel Xeon).", "Our DFT code, DD-RSH-CAM single point (8 atoms, 54 k-points): 20 s on 16 vCPUs (Intel Xeon 6975P-C).", "Our DFT code, DD-RSH-CAM's screened stand-in single point with band energies (8 atoms, 54 k-points, bands at 1 k-point): 28 s on 16 vCPUs (AMD EPYC).", "Our DFT code, r²SCAN single point, 2 runs (8 atoms): 6 s (54 k-points) and 10 s (256 k-points) on 4 vCPUs (AMD EPYC).", "Our DFT code, r²SCAN single point with band energies, 3 runs (8 atoms): from 6 s (5×5×5 k-mesh, bands at 4 k-points) to 10 s (54 k-points, bands at 19 k-points) on 4 vCPUs (AMD EPYC), summing to 25 s.", "Our DFT code, HSE06 single point with band energies (8 atoms, 54 k-points, bands at 1 k-point): 18 s on 16 vCPUs (AMD EPYC).", "Our DFT code, r²SCAN DFPT Γ-point phonons, permittivity and Born charges with their ground state (8 atoms, 54 k-points, 6×6×6 k-mesh for the density and further k-points of its own for the field's response): 75 s on 4 vCPUs (AMD EPYC).", "pydefect, finite-size charge corrections, 30 runs: 2 to 3 s each on 4 vCPUs, summing to 63 s.", "Its runs, timed or not, include those on the perfect crystal, and the semilocal search for the defect's structures."]}}